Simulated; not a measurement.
{"subject": "Segregation of W in place of Si to the coincidence interface of Si-terminated CoSi2(111) with β-Si3N4(0001)", "series": ["Guests in place of Si at the coincidence interface of Si-terminated CoSi2(111) with β-Si3N4(0001), in which the guest changes", "W in place of Si at the interfaces of CoSi2 (fluorite), in which the other material or the faces that meet changes"], "method": "Plane-wave PAW r²SCAN, at a cutoff of 510 eV, with no spin–orbit coupling, zero-point energy or entropy. The periodic cell has 116 sites and one guest for every 0.49 nm² of the interface, 7.5 Å from its images. Its size is fixed, and its second interface, whose atoms are held, is 15.3 Å away across the CoSi2. The learned potential PET-MAD proposed forms at the interface from 36 starts. r²SCAN relaxed 4 of those forms, mostly the likeliest to be lowest. The perfect crystal, in a cell of 96 sites, was searched likewise. Throughout, the perfect crystal included, the guest replaces one Si atom. It may prefer another sort of site, which isn't compared here. A guest beside a vacancy wasn't tried, and a large one may lie lower there. Nor was it tried on the sites of the Si3N4 or inside that, where it may lie lower. Relaxations ran to 0.015 eV/Å, looser than the program's default, on 6 k-points with a Gaussian smearing of 0.25 eV. Each energy is a single point on 42 k-points, at a smearing of 0.15 eV, with a search for lower electronic states, extrapolated to no smearing. In those the program solves a few k-points and interpolates to the rest, which isn't its default, and the search's trials take a coarser mesh. The other cells' meshes are about as dense. The other methods are such single points on r²SCAN's lowest structures, scaled to their own volume of CoSi2: PBEsol (480 eV, lengths × 0.9993) and RPBE (480 eV, lengths × 1.0144). Neighbours are an element's atoms up to 1.25 times as far as its nearest. A segregation energy is a form's energy less that of the guest's lowest form in the perfect crystal, so a negative one means that the interface binds it. Whether the guest would dissolve or precipitate isn't tested.", "known_errors": "In our tests on 6 cases at interfaces, twice the area moved the lowest segregation energy by 0.04 eV on average (8% of the mean size, and at most 0.11 eV), and the change in the work of separation by 0.07 eV on average (8% of the mean size, and at most 0.18 eV). Harder searches on other potentials found a form over 0.05 eV lower, in the bulk or at the interface, in none of 20 random cases, and on the faces in 4 of 20. None of those tests had a compound wire or SiO2. ", "lab_check": "Too few measurements could be compared to pass or fail our segregation energies at interfaces. Against the only one, a loosely measured enthalpy at Al's interface with Al₂O₃, r²SCAN bound the guest too weakly, by 57% of the measured size.", "clean_interface": {"method": "r²SCAN", "surface_cells_of_wire_and_partner": [4, 1], "angle_between_their_shortest_lattice_vectors_deg": 0.0, "wire_strain_percent": 0, "partner_principal_strains_percent": [-1.2, -1.2], "wire_thickness_A": 15.3, "partner_thickness_A": 11.9, "wire_atoms_in_a_full_layer": 12, "wire_atoms_added_at_the_interface": 0, "wires_outer_layers": [{"atoms": 12, "spacing_from_the_partners_first_layer_A": 2.38}], "pairs_across_the_interface": {"Co-N": {"shortest_A": 2.93}, "Co-Si": {"shortest_A": 2.3, "within_2.84_A": {"pairs_per_nm2": 6.1, "mean_A": 2.3}}, "Si-N": {"shortest_A": 1.77, "within_2.18_A": {"pairs_per_nm2": 8.2, "mean_A": 1.8}}, "Si-Si": {"shortest_A": 2.6, "within_2.66_A": {"pairs_per_nm2": 6.1, "mean_A": 2.6}}}, "a_layer_of_the_wire": "It has 3 planes, over which its values are means. The outermost plane is 1.64 Å from the partner's first layer.", "work_of_separation_J_m2": 3.08, "work_of_parting_one_layer_within_the_wire_J_m2": 3.13, "found_by": "learned potentials' searches over translations and the number of the wire's formula units, with the lowest forms relaxed in r²SCAN. The orientation and termination were chosen, and the interface was kept sharp."}, "doubts": ["Some of these results are doubtful; see the notes after them."], "in_the_perfect_crystal": [{"form": "in place of Si", "r²SCAN": {"site_without_the_guest": {"neighbours": "4 Co at a mean 2.30 Å and 6 Si at a mean 2.66 Å", "Voronoi_volume_A3": 13.5}, "guest_to_neighbours_A": {"Co": [2.32, 2.32, 2.32, 2.32], "Si": [2.69, 2.69, 2.69, 2.69, 2.69, 2.69]}, "guest_Voronoi_volume_A3": 14.0, "largest_move_of_the_host_A": 0.04, "guest_Bader_charge_e": 0.88}}], "at_the_interface": [{"form": "in place of Si, 2.2 Å from the plane (the roomiest site)", "such_places_per_nm2": 2.04, "r²SCAN": {"site_without_the_guest": {"neighbours": "4 Co at a mean 2.31 Å and 6 Si at a mean 2.66 Å", "Voronoi_volume_A3": 13.6}, "guest_to_neighbours_A": {"Co": [2.32, 2.32, 2.32, 2.36], "Si": [2.69, 2.69, 2.69, 2.7, 2.7, 2.7]}, "guest_Voronoi_volume_A3": 14.0, "largest_move_of_the_host_A": 0.05, "guest_Bader_charge_e": 0.86, "segregation_energy_eV": -0.13}}, {"form": "in place of Si, 2.3 Å from the plane", "such_places_per_nm2": 6.13, "r²SCAN": {"site_without_the_guest": {"neighbours": "4 Co at a mean 2.31 Å and 6 Si at a mean 2.65 Å", "Voronoi_volume_A3": 13.2}, "guest_to_neighbours_A": {"Co": [2.28, 2.33, 2.35, 2.58], "Si": [2.48, 2.63, 2.68, 2.69, 2.77, 2.81]}, "guest_Voronoi_volume_A3": 14.0, "largest_move_of_the_host_A": 0.26, "guest_Bader_charge_e": 0.78, "segregation_energy_eV": 0.05}}, {"form": "in place of Si, 0.7 Å from the plane", "such_places_per_nm2": 6.13, "r²SCAN": {"site_without_the_guest": {"neighbours": "1 N at a mean 1.77 Å and 3 Co at a mean 2.32 Å", "Voronoi_volume_A3": 13.2}, "guest_to_neighbours_A": {"N": [1.93], "Co": [2.31, 2.32, 2.34], "Si": [2.6, 2.74, 2.83, 2.84, 2.85, 3.2]}, "guest_Voronoi_volume_A3": 14.1, "largest_move_of_the_host_A": 0.17, "guest_Bader_charge_e": 1.14, "segregation_energy_eV": 0.38}}, {"form": "off its site, 3.0 Å from the plane, with one Si site (the tightest) left empty 1.9 Å away", "such_places_per_nm2": 2.04, "r²SCAN": {"site_without_the_guest": {"neighbours": "1 N at a mean 1.86 Å, 3 Co at a mean 2.24 Å and 6 Si at a mean 2.55 Å", "Voronoi_volume_A3": 11.5}, "guest_off_that_site_A": 1.9, "guest_to_neighbours_A": {"Si": [2.42, 2.42, 2.42, 2.47, 2.47, 2.47, 2.53], "Co": [2.68, 2.68, 2.68, 2.68, 2.68, 2.69]}, "guest_Voronoi_volume_A3": 11.8, "largest_move_of_the_host_A": 0.21, "guest_Bader_charge_e": 0.34, "segregation_energy_eV": 1.18}}], "lowest_form": {"segregation_energy_eV": {"r²SCAN": -0.13, "PBEsol": -0.09, "RPBE": -0.08}, "agreement": "The methods agree on the sign. In r²SCAN, PBEsol and RPBE the interface binds the guest. They span 0.05 eV, or 38% of the largest."}, "cohesion": {"method": "The cell is parted between its two materials by 13 Å of vacuum, with a dipole correction, and relaxed. The change in the work of separation is the guest's energy on the faces less that in its lowest form at the interface (Rice and Wang's measure), so a positive one strengthens it and a negative one embrittles it. This is ideal brittle parting, with no plasticity, and it matters only as far as the guest gathers there. r²SCAN relaxed 3 of the potential's forms on the faces. The two materials stay joined at the cell's second interface.", "lab_check": "This sort missed its lab check, of the sign of a guest's effect on adhesion. With the guest in the lowest form that counted on either face, r²SCAN (in some cases r²SCAN+rVV10) had the right sign in 12 of 13 cases where it lowers a measured adhesion, and in 6 of 11 where it raises one (3 of 11 before we found values on oxides' faces unsound, and stopped counting them). With the guest kept on the wire's face those were 9 of 13 and 9 of 11. Most of the measurements are loose, and a bare face can be far more reactive than a real one.", "doubts": ["Some of these results are doubtful; see the notes after them."], "with_the_guest_on_the_face_of_the_wire": {"form": "in place of Si, 2.9 Å beneath the outermost plane of the face of CoSi2", "r²SCAN": {"site_without_the_guest": {"neighbours": "4 Co at a mean 2.30 Å and 6 Si at a mean 2.66 Å", "Voronoi_volume_A3": 13.5}, "guest_to_neighbours_A": {"Co": [2.32, 2.32, 2.32, 2.33], "Si": [2.67, 2.67, 2.68, 2.72, 2.73, 2.73]}, "guest_Voronoi_volume_A3": 14.0, "largest_move_of_the_host_A": 0.09, "guest_Bader_charge_e": 0.88, "change_in_work_function_eV": 0.0, "segregation_energy_eV": -0.41}, "change_in_work_of_separation_eV_per_guest": {"r²SCAN": -0.28, "PBEsol": -0.31, "RPBE": -0.28}, "at_this_coverage": {"r²SCAN": {"J_m2": -0.09, "percent_of_the_clean_work": -3.0}}, "agreement": "The methods agree on the sign. In r²SCAN, PBEsol and RPBE it lowers the work of this parting, which may not be the easiest. They span 0.03 eV, or 10% of the largest."}, "with_the_guest_on_the_face_of_the_other_material": "No form there counted, so there's no value, though that parting may be the easier one.", "notes_on_the_results": {"doubts": ["So its faces are metastable, and the value of a guest that disturbs them is unsure by up to about 0.8 eV."]}}, "structure": {"about": "The lowest form at the interface, relaxed in r²SCAN, in Å, from the guest outwards. The interface is normal to z.", "cell": [[7.517, 0.0, 0.0], [-3.759, 6.51, 0.0], [3.759, -2.17, 27.273]], "atoms": "W 0.00 0.00 0.00; Co 1.75 -1.31 0.78; Co 0.26 2.17 0.78; Co -2.01 -0.86 0.78; Co 0.00 0.00 -2.36; Si 0.06 2.16 -1.60; Si 1.84 -1.14 -1.60; Si -1.91 -1.03 -1.60; Si 2.02 0.94 1.53; Si -0.20 -2.22 1.53; Si -1.82 1.28 1.53; Si 3.60 -0.02 -0.10; Si -1.79 3.13 -0.10; Si -1.82 -3.11 -0.10; Si 1.86 1.11 -3.17; Si 0.03 -2.17 -3.17; Si -1.89 1.06 -3.17; N -0.92 -2.18 3.15; N -1.43 1.89 3.15; N 2.36 0.29 3.15; Si -2.28 -1.14 3.05; Si 2.12 -1.40 3.05; Si 0.15 2.54 3.05; Co -3.76 2.17 0.57; Co -1.84 3.21 -2.37; Co -3.81 -0.02 -2.37; Si 3.76 -2.17 1.20; Si -3.76 2.17 -1.68; Si 0.00 0.00 -4.67; N -2.36 -0.24 4.55; N 1.39 -1.92 4.55; N 0.97 2.17 4.55; Si -0.16 -2.65 4.59; Si -2.21 1.46 4.59; Si 2.37 1.19 4.59; N 3.76 -2.17 3.07; Si 3.76 -2.17 -3.15; Co 1.88 1.09 -5.46; Co 0.00 -2.18 -5.46; Co -1.89 1.09 -5.46; Si -1.88 3.25 -4.68; Si -3.77 0.01 -4.68; N -3.76 2.17 4.59; N -0.98 -2.15 6.03; N -1.37 1.93 6.03; N 2.36 0.23 6.03; Si -2.38 -1.15 6.01; Si 2.19 -1.48 6.01; Si 0.19 2.64 6.01; Si 1.88 -1.09 -6.21; Si 0.00 2.17 -6.21; Si -1.89 -1.08 -6.21; Co -5.62 3.31 -2.37; Co 3.76 -2.17 -5.43; N 3.76 -2.17 6.00; Si -3.76 2.17 -6.23; N -2.36 -0.22 7.47; N 1.37 -1.93 7.47; N 0.99 2.16 7.47; Si -0.20 -2.64 7.49; Si -2.18 1.50 7.49; Si 2.39 1.15 7.49; Si -5.63 3.26 -4.68; Si -0.03 -2.17 -7.74; Si -1.86 1.11 -7.74; Si 1.90 1.06 -7.74; N -3.76 2.17 7.50; Co -1.91 -1.05 -8.52; Co 1.86 -1.13 -8.52; Co 0.05 2.18 -8.52; Si 3.76 -2.17 -7.74; Si 0.00 0.00 -9.19; N -0.99 -2.15 8.95; N -1.37 1.94 8.95; N 2.36 0.22 8.95; Si 2.19 -1.49 8.93; Co -3.76 2.17 -8.53; N 3.76 -2.17 8.92; Si -1.87 3.20 -9.29; Si -3.81 0.02 -9.29; Si 5.13 -1.14 8.93; Si 3.96 -3.87 8.93; N -2.35 -0.22 10.39; N 1.38 -1.92 10.39; N 0.98 2.16 10.39; Si -0.19 -2.64 10.41; Si -2.19 1.48 10.41; Si 2.38 1.16 10.41; Si -1.97 -0.94 -10.77; Si 1.80 -1.23 -10.77; Si 0.17 2.18 -10.77; N -3.76 2.17 10.42; Si -5.60 3.29 -9.28; Co 0.00 0.00 -11.45; Si -3.76 2.17 -10.87; N -0.97 -2.17 11.87; N -1.40 1.93 11.87; N 2.37 0.25 11.87; Si 2.22 -1.46 11.83; Co -1.76 3.02 -11.62; Co -4.02 0.02 -11.62; Si 0.20 -2.17 -12.38; Si -1.98 0.92 -12.38; Si 1.78 1.26 -12.38; N 3.76 -2.17 11.83; Si 3.76 -2.17 -12.02; Si 5.15 -1.18 11.83; Si 3.92 -3.86 11.83; Co -5.49 3.48 -11.62; N -2.34 -0.29 13.27; N 1.42 -1.88 13.27; N 0.92 2.18 13.27; Si -0.16 -2.53 13.39; Si -2.11 1.41 13.39; Si 2.27 1.13 13.39; N -3.76 2.17 13.39"}, "notes_on_the_results": {"doubts": ["This cell is only 7.5 Å wide, so its energies depend on the coverage. "]}, "run_times": ["relaxations with the learned potential PET-MAD, which propose the guest's sites, 3 runs (96 to 116 atoms): 76 to 165 s each on 16 vCPUs (AMD EPYC, Intel Xeon).", "r²SCAN relaxation, 13 runs (96 to 116 atoms): 70 to 311 s each on 8 vCPUs (AMD EPYC, AMD EPYC 9755, Intel Xeon).", "r²SCAN single point, with a search for lower electronic states, in the DFT code, 7 runs (96 to 116 atoms): 477 to 1,212 s each on 8 vCPUs (AMD EPYC, Intel Xeon).", "PBEsol stresses of the perfect crystal, for its lattice, in the DFT code (3 atoms): 6 s on 16 vCPUs (AMD EPYC).", "PBEsol single point, with a search for lower electronic states, in the DFT code, 4 runs (96 to 116 atoms): 275 to 650 s each on 8 vCPUs (AMD EPYC, Intel Xeon).", "RPBE stresses of the perfect crystal, for its lattice, in the DFT code (3 atoms): 6 s on 16 vCPUs (AMD EPYC).", "RPBE single point, with a search for lower electronic states, in the DFT code, 4 runs (96 to 116 atoms): 225 to 455 s each on 8 vCPUs (AMD EPYC, Intel Xeon).", "r²SCAN single point, with a search for lower electronic states, in the DFT code (116 atoms): 40 s on one H200.", "r²SCAN single point, with a search for lower electronic states, in the DFT code, 2 runs (116 atoms): 36 to 37 s each on one H100.", "PBEsol single point, with a search for lower electronic states, in the DFT code, 2 runs (116 atoms): 21 s each on one H100.", "PBEsol single point, with a search for lower electronic states, in the DFT code (116 atoms): 23 s on one H200.", "RPBE single point, with a search for lower electronic states, in the DFT code, 2 runs (116 atoms): 25 to 27 s each on one H100.", "RPBE single point, with a search for lower electronic states, in the DFT code (116 atoms): 22 s on one H200."]}